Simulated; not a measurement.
{"formula": "KIBr", "space_group": "I4/mmm", "property": "refractive index and optical absorption", "method": {"name": "r²SCAN with spin–orbit coupling, by independent particles, with the shift that would give HSE06's gap without the coupling, and without excitons, local fields or phonons", "program": "dft", "known_error": "In our tests it missed 15 measured gaps of compounds of Tl, Pb or Bi by 0.4 eV on average, mostly too low, and eight refractive indices were 4% too high."}, "notes": ["Each transition is smeared by 0.1 eV, which limits how well an onset is placed.", "Local fields, which are strong in a molecule or a molecular ion, would lower the index most along its bonds, and can halve the birefringence.", "The onsets share the error of HSE06's gap. In our tests on 150 semiconductors to which it gave 1 to 4 eV, HSE06 missed the measured gap by 0.3 eV on average, and was up to about 1 eV too narrow in ionic ones.", "The remaining notes are on the crystal's structure and ground state.", "The gap of a halide in r²SCAN+rVV10 is typically 25 to 35% too narrow, by our tests.", "With spin–orbit coupling a gap in r²SCAN+rVV10 is usually too narrow, so it needn't be nearer the real one than the gap without."], "values": {"refractive_index_at_long_wavelengths": 2.06, "electronic_permittivity": 4.23, "refractive_index_at_589_nm": 2.3, "refractive_index_at_589_nm_by_polarisation": {"across c": 1.69, "along c": 3.19}, "birefringence_at_long_wavelengths": 1.02, "birefringence_at_589_nm": 1.498, "abbe_number": null, "onset_of_direct_absorption_at_1_per_μm_eV": 2.78, "onset_above_band_gap_eV": 0.38, "onset_of_direct_absorption_at_10_per_μm_eV": 2.99, "direct_absorption_at_589_nm_per_μm": 0, "efficiency_of_an_ideal_solar_cell_0.5_μm_thick_by_direct_absorption_percent": 7.1}, "structure": {"cell": {"a": 4.49, "c": 23.302}, "sites": [["K", "4e", 0, 0, 0.1623], ["I", "4e", 0, 0, 0.4399], ["Br", "4e", 0, 0, 0.3059]], "relaxed_in": "r²SCAN+rVV10", "starting_structure": "a calculated one, made by putting other elements into a structure from the Materials Project or the Crystallography Open Database and relaxing it with the learned potential PET-OMat"}, "ground_state": {"method": "r²SCAN+rVV10", "program": "dft", "energy_above_hull_meV_per_atom": 33, "magnetic_order": "none"}, "notes_on_the_results": {"notes": ["Every transition is moved up by 0.65 eV, which without the coupling would make the least direct gap 2.69 eV, as in HSE06. The coupling narrows r²SCAN's least direct gap by 0.29 eV, to 1.75 eV, which the shift makes 2.40 eV. It narrows r²SCAN's band gap by 0.21 eV, and the same change turns the 2.61 eV in HSE06 into 2.40 eV.", "Direct absorption that is under 1 per μm, but can still matter in a thick piece, begins at the least direct gap of 2.40 eV.", "Some polarisation reaches 1 per μm at 2.73 eV, and at 3.41 eV all of them do, a spread of 0.69 eV. By axis, it is first reached at 3.41 eV across c and 2.73 eV along c.", "Up to 9 eV, the mean ε₂, smoothed by 0.1 eV, has peaks of 15 at 3.5 eV and 5.1 at 8.0 eV.", "The mean index rises by 0.3035 from 656 to 486 nm, for an Abbe number of 4.3, which doesn't count, since the crystal absorbs at or near those wavelengths.", "Sunlight (AM1.5G) offers 7.5 mA/cm² above the band gap of 2.40 eV, of which a film 500 nm thick on a mirror, with no reflection at its front, absorbs 3.7. With only the radiative loss of a perfect absorber with that gap, a film's efficiency would be 7.1%.", "Without the coupling, by the same functional and shift, absorption would reach 1 per μm at 2.94 eV, which is 0.33 eV above its band gap of 2.61 eV; the spread between polarisations would be 0.59 eV; the index at 589 nm would be 2.28; a film's efficiency would be 4.9%.", "The remaining notes are on the crystal's structure and ground state.", "Another structure of this formula, one from Alexandria in space group C2/m, lies 9 meV per atom below the crystal."]}, "run_times": {"this_property": ["r²SCAN single point, 2 runs (6 atoms): 8 s (49 k-points) and 14 s (243 k-points) on 4 vCPUs (Intel Xeon).", "r²SCAN single point with band energies, 2 runs (6 atoms, 49 k-points): 19 s (bands at 51 k-points) and 20 s (bands at 35 k-points) on 4 vCPUs (Intel Xeon).", "HSE06 single point with band energies (6 atoms, 49 k-points, bands at 5 k-points): 16 s on 16 vCPUs (AMD EPYC).", "r²SCAN+SOC single point with band energies (6 atoms, 49 k-points, with a search for the band edges over many further k-points): 13 s on 16 vCPUs (Intel Xeon).", "r²SCAN+SOC single point with independent-particle optics (6 atoms, 72 k-points, 9,000-point k-mesh for the optics, 146 bands): 7.1 min on 16 vCPUs (Intel Xeon).", "r²SCAN single point with independent-particle optics (6 atoms, 72 k-points, 9,000-point k-mesh for the optics, 73 bands): 48 s on 16 vCPUs (Intel Xeon).", "r²SCAN single point with independent-particle optics (6 atoms, 100 k-points, 50-point k-mesh for the optics, 73 bands, k·p interpolation between the k-points): 58 s on 4 vCPUs (Intel Xeon).", "Together these used 2.4 vCPU-hours."]}}